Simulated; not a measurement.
{"formula": "Sr2PtRuO6", "space_group": "C2/m", "property": "band gap", "method": {"name": "HSE06, without phonons or spin–orbit coupling", "program": "dft", "known_error": "In our one test on a magnet of a 4d or 5d metal HSE06's gap was about 2 eV wider than the measured one, and in 44 magnetic insulators of 3d metals it missed by 0.7 eV on average."}, "notes": ["Whether the gap is direct is judged in the zone of the magnetic cell, which is twice as large as the crystal's primitive cell and folds its bands.", "HSE06 with spin–orbit coupling isn't set up here for magnets.", "Spin–orbit coupling, which is left out, may change this gap.", "The remaining notes are on the crystal's structure and ground state.", "Without a U, r²SCAN can turn an insulating oxide or halide with moments into a metal.", "The magnetic orders were compared without spin–orbit coupling, which is strong on Ru, and can change which is lowest.", "r²SCAN can give a metal moments that are too large, or that the real one lacks, and can choose the wrong order."], "caution": "Some of these results are doubtful; see the notes after them.", "values": {"band_gap_eV": 0.66, "gap_type": "indirect", "least_direct_gap_eV": 0.8, "band_gap_with_spin_orbit_eV": null}, "structure": {"cell": {"a": 9.693, "b": 5.537, "c": 5.686, "beta": 125.62}, "sites": [["Sr", "4i", 0.2511, 0, 0.7448], ["Pt", "2a", 0, 0, 0], ["Ru", "2d", 0, 0.5, 0.5], ["O", "4i", 0.2536, 0, 0.1728], ["O", "8j", 0.0467, 0.2505, 0.3035]], "relaxed_in": "r²SCAN", "starting_structure": "a calculated one from the Alexandria database"}, "ground_state": {"method": "r²SCAN", "program": "dft", "energy_above_hull_meV_per_atom": 76, "band_gap_eV": 0.0, "band_gap_with_spin_orbit_eV": 0.0, "magnetic_order": "antiferromagnetic"}, "notes_on_the_results": {"notes": ["HSE06 can hold up moments and open a false gap in a compound of a 4d or 5d metal that is really a metal, as many ruthenates and molybdates are.", "The structure was relaxed as a metal's, since r²SCAN leaves it no gap."]}, "run_times": {"this_property": ["HSE06 single point with band energies, 6 runs (20 atoms, 64 k-points, spin-polarised): from 1.8 min (bands at 5 k-points) to 2.4 min (bands at 10 k-points) on 16 vCPUs (AMD EPYC), summing to 12 min.", "PBEsol+U single point, 6 runs (20 atoms, 15 k-points, spin-polarised): 6 to 9 s each on 4 vCPUs (AMD EPYC), summing to 47 s.", "PBEsol+U search for the lowest filling of the orbitals (20 atoms, 15 k-points, spin-polarised, light settings): 40 s on 4 vCPUs (AMD EPYC).", "Together these used 3.4 vCPU-hours."]}}